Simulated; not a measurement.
{"material": "amorphous Si₆₆B₂₁Ca₁₃ oxynitride with 16% N", "family": "silicate glasses and oxynitrides", "design": {"base": "Si", "second": "Ca", "second_percent": 13, "third": "B", "third_percent": 21, "fourth": null, "fourth_percent": 0, "nitrogen": 16}, "nominal_atomic_percent": {"B": 7.97, "Ca": 4.93, "N": 9.93, "O": 52.11, "Si": 25.05}, "method": "One cell of this glass, which learned potentials quenched from the melt and DFT then relaxed. One cell's values scatter about the glass's. Springs kept the hot anions from pairing. So fast a quench leaves more disorder than a real glass has, and the composition may really crystallise or unmix. VASP then calculated the cells in r²SCAN+rVV10 at one k-point, without spin. A cell counts as relaxed if no force is over 0.15 eV/Å. A learned potential proposes how the ions follow a strain or a field, and directions in which it slides are pinned. That can leave one cell's modulus a fifth too high. The moduli are Voigt's averages, an upper bound. Neighbours are counted within 1.32 times the cation's usual distance to its three nearest anions, and their means are over the cations. The mean bond length averages each kind of bond's median. The formation energy is from the elements' crystals and molecules, whose runs had their own cutoff and k-meshes, with no correction. The electrons' responses are plain r²SCAN's. The spectrum is of independent electrons on a finer mesh, with the empty bands raised by HSE06's shift. Tauc's line is fitted where α is 30,000 to 200,000 per cm, and no gap is given where it ends well below the cells' lowest transitions. The index is at 633 nm, from ε∞ in a finite field, with that spectrum's dispersion.", "check_against_measurements": {"summary": "Against measurements on dense films and bulk glasses of oxides and oxynitrides, this method's mean error, and its root-mean-square error in a change, were: density 1% low and 5% (45 cases); Young's modulus 18% low and 21% (29 cases); index 1% high and 3% (34 cases); dielectric constant κ 3% low and 37% (76 cases); Tauc gap 13% low and 23% (31 cases, and 1 with no value). Over amorphous materials of all sorts, they were 1% high and 2% for 50 bond lengths, and 1% high and 13% for 53 coordination numbers. No formation energy or thermal conductivity was compared.", "properties": {"density": {"bar": "met", "least_change_taken_as_resolved": "12%"}, "Young's modulus": {"bar": "missed, with an error in a change of 21% (23% among films), against a bar of 11% and 64% for predicting no change", "least_change_taken_as_resolved": "26%"}, "refractive index": {"bar": "missed, with an error in a change of 4.1% among films, against a bar of 3.5% and 19% for predicting no change", "least_change_taken_as_resolved": "7%"}, "dielectric constant κ": {"bar": "missed, with an error in a change of 37% (45% among films), against a bar of 15% and 90% for predicting no change", "least_change_taken_as_resolved": "45%"}, "Tauc gap": {"bar": "missed, with an error in a change of 23%, against a bar of 9% and 39% for predicting no change", "least_change_taken_as_resolved": "26%"}, "mean bond length": {"bar": "missed, with an error in a change of 2.7% among films, against a bar of 2% and 22% for predicting no change", "least_change_taken_as_resolved": "4%"}, "mean coordination number": {"bar": "missed, with an error in a change of 13% (15% among films), against a bar of 10% and 69% for predicting no change", "least_change_taken_as_resolved": "17%"}}}, "caution": "Some of these results are doubtful; see the notes after them.", "atoms_in_the_cell": {"B": 8, "Ca": 5, "N": 10, "O": 54, "Si": 26}, "density_g_per_cm3": 2.394, "youngs_modulus_gpa": 71.325, "mean_coordination": 4.026, "mean_bond_length_angstrom": 1.754, "formation_energy_ev_per_atom": -2.633, "bulk_modulus_gpa": 48.308, "shear_modulus_gpa": 28.441, "failures": [], "structure_from_the_learned_potential": {"cubic_cell_side_angstrom": 11.217, "positions_angstrom": {"B": [[0.277, 7.557, 1.377], [5.643, 4.087, 10.719], [5.456, 8.525, 9.739], [7.527, 8.931, 2.783], [4.107, 8.901, 0.521], [10.097, 9.435, 2.571], [9.225, 10.823, 8.869], [7.214, 2.576, 0.928]], "Ca": [[7.272, 10.534, 0.102], [4.944, 9.621, 6.966], [7.689, 1.367, 6.546], [0.187, 9.735, 10.686], [9.36, 1.978, 10.249]], "N": [[3.007, 0.977, 5.405], [10.652, 10.222, 3.669], [4.827, 3.242, 9.905], [7.262, 5.821, 7.807], [10.874, 8.76, 1.63], [6.174, 3.608, 0.775], [9.488, 4.108, 6.717], [5.243, 8.168, 11.162], [5.818, 5.505, 10.321], [5.456, 7.744, 8.608]], "O": [[6.402, 9.626, 2.322], [3.012, 2.841, 0.614], [1.218, 0.976, 7.56], [5.574, 0.612, 6.203], [7.213, 3.938, 5.888], [10.374, 3.89, 1.459], [0.14, 6.327, 2.032], [4.131, 2.42, 7.476], [10.628, 8.207, 6.094], [5.546, 9.973, 9.648], [2.176, 6.521, 9.299], [1.188, 8.058, 4.288], [1.552, 4.061, 2.473], [4.136, 4.113, 2.58], [6.557, 4.136, 3.397], [8.854, 4.009, 9.021], [11.107, 2.887, 8.741], [8.14, 2.783, 1.929], [4.877, 3.104, 5.151], [5.628, 5.914, 4.873], [1.544, 6.878, 6.737], [3.356, 10.422, 8.308], [3.262, 9.598, 10.915], [0.116, 8.081, 8.628], [8.622, 6.304, 5.528], [2.847, 1.768, 2.873], [3.914, 8.909, 1.876], [8.675, 9.493, 2.359], [9.17, 10.272, 10.128], [5.635, 6.074, 1.751], [10.253, 1.715, 2.957], [11.165, 5.494, 8.382], [1.282, 10.166, 5.799], [6.749, 7.968, 6.049], [7.382, 1.512, 0.123], [1.157, 7.566, 0.238], [4.973, 8.515, 4.301], [8.751, 7.992, 7.753], [3.464, 6.203, 0.35], [0.261, 1.168, 5.112], [11.091, 5.767, 5.077], [4.061, 0.747, 10.532], [10.057, 10.232, 7.883], [6.698, 3.123, 8.071], [8.802, 0.653, 4.909], [0.271, 0.733, 10.086], [2.312, 2.384, 9.436], [2.097, 10.476, 3.389], [9.42, 4.131, 3.926], [1.129, 4.981, 0.032], [7.345, 7.779, 3.508], [4.556, 11.022, 3.424], [4.803, 5.007, 7.867], [8.585, 0.741, 8.538]], "Si": [[2.886, 3.2, 2.163], [0.48, 4.822, 1.527], [3.96, 10.563, 9.738], [2.013, 6.294, 10.891], [7.878, 7.019, 6.807], [0.954, 1.661, 8.984], [5.083, 3.447, 8.253], [4.907, 9.513, 2.997], [3.548, 2.279, 10.443], [3.103, 0.475, 3.762], [9.526, 3.124, 2.648], [0.527, 7.185, 5.487], [1.443, 0.564, 6.049], [0.959, 9.69, 4.252], [10.28, 4.159, 8.212], [7.847, 4.23, 7.509], [5.786, 6.095, 8.66], [4.435, 1.74, 6.027], [6.178, 7.419, 4.612], [5.083, 6.496, 0.28], [5.652, 4.478, 2.129], [9.637, 5.02, 5.267], [0.981, 6.719, 8.247], [10.201, 8.676, 7.573], [6.001, 4.274, 4.905], [10.201, 0.626, 4.205]]}}, "structure_relaxed_by_dft": {"cubic_cell_side_angstrom": 11.192, "positions_angstrom": {"B": [[0.27, 7.55, 1.367], [5.634, 4.083, 10.702], [5.429, 8.504, 9.698], [7.508, 8.91, 2.762], [4.079, 8.882, 0.5], [10.071, 9.415, 2.565], [9.229, 10.811, 8.846], [7.175, 2.558, 0.931]], "Ca": [[7.273, 10.502, 0.08], [4.961, 9.614, 6.962], [7.679, 1.363, 6.545], [0.216, 9.703, 10.655], [9.342, 2.005, 10.24]], "N": [[3.004, 0.955, 5.406], [10.62, 10.189, 3.677], [4.823, 3.233, 9.893], [7.247, 5.813, 7.79], [10.861, 8.754, 1.628], [6.159, 3.61, 0.789], [9.47, 4.09, 6.705], [5.219, 8.155, 11.123], [5.809, 5.5, 10.298], [5.428, 7.731, 8.567]], "O": [[6.377, 9.598, 2.3], [3.022, 2.853, 0.635], [1.212, 0.987, 7.551], [5.576, 0.593, 6.209], [7.197, 3.923, 5.889], [10.334, 3.864, 1.439], [0.105, 6.315, 2.01], [4.121, 2.396, 7.472], [10.613, 8.175, 6.071], [5.528, 9.964, 9.607], [2.19, 6.5, 9.271], [1.195, 8.027, 4.258], [1.53, 4.063, 2.473], [4.126, 4.123, 2.606], [6.557, 4.131, 3.404], [8.84, 4.012, 9.015], [11.089, 2.893, 8.745], [8.106, 2.739, 1.937], [4.871, 3.071, 5.143], [5.604, 5.897, 4.878], [1.565, 6.855, 6.707], [3.349, 10.435, 8.263], [3.233, 9.566, 10.85], [0.134, 8.075, 8.599], [8.603, 6.285, 5.511], [2.829, 1.781, 2.891], [3.882, 8.908, 1.853], [8.653, 9.474, 2.332], [9.174, 10.239, 10.099], [5.626, 6.078, 1.761], [10.241, 1.696, 2.942], [11.135, 5.499, 8.355], [1.279, 10.123, 5.799], [6.733, 7.962, 6.031], [7.349, 1.508, 0.102], [1.158, 7.549, 0.229], [4.949, 8.488, 4.276], [8.734, 7.992, 7.732], [3.458, 6.177, 0.357], [0.263, 1.154, 5.108], [11.073, 5.736, 5.055], [4.041, 0.74, 10.536], [10.046, 10.225, 7.843], [6.689, 3.11, 8.068], [8.771, 0.666, 4.893], [0.268, 0.73, 10.074], [2.311, 2.389, 9.433], [2.091, 10.453, 3.388], [9.394, 4.105, 3.915], [1.115, 4.963, 0.021], [7.329, 7.764, 3.499], [4.55, 11.009, 3.406], [4.789, 4.989, 7.846], [8.588, 0.762, 8.533]], "Si": [[2.874, 3.211, 2.181], [0.457, 4.811, 1.515], [3.943, 10.555, 9.704], [2.011, 6.274, 10.865], [7.86, 7.009, 6.791], [0.958, 1.664, 8.978], [5.072, 3.431, 8.242], [4.882, 9.493, 2.976], [3.549, 2.28, 10.44], [3.095, 0.477, 3.761], [9.495, 3.097, 2.639], [0.538, 7.154, 5.459], [1.442, 0.547, 6.05], [0.954, 9.658, 4.246], [10.262, 4.155, 8.197], [7.834, 4.222, 7.504], [5.767, 6.087, 8.633], [4.428, 1.713, 6.029], [6.159, 7.399, 4.598], [5.078, 6.489, 0.282], [5.642, 4.483, 2.145], [9.616, 4.999, 5.253], [0.997, 6.708, 8.217], [10.189, 8.665, 7.545], [5.984, 4.255, 4.908], [10.179, 0.616, 4.2]]}}, "notes_on_the_results": {"known_limit": "Over the 6 cells of amorphous Si₆₆B₂₁Ca₁₃ oxynitride with 16% N, 3 of the 48 B atoms have only two neighbours. The learned potential's fast quench often leaves such atoms, so boron's coordination here, and the properties that depend on it, needn't be a real glass's."}, "run_times": ["melt and quench on the learned potential PET-MAD-S 1.6 (with VASP's single points, to correct its pressure), 6 runs (100 to 103 atoms): 2,940 to 3,898 s each on 4 vCPUs (Intel Xeon).", "r²SCAN+rVV10 relaxation in VASP, 6 runs (100 to 103 atoms): 255 to 893 s each on 16 vCPUs (AMD EPYC, Intel Xeon).", "r²SCAN response to a field in VASP, 4 runs (100 atoms): 844 to 1,284 s each on 16 vCPUs (AMD EPYC, Intel Xeon).", "r²SCAN response to a field in VASP (again, by damped steps, as the Born charges had missed their sum rule), 2 runs (100 atoms): 1,314 to 1,530 s each on 16 vCPUs (Intel Xeon).", "r²SCAN+rVV10 force constants in VASP, 4 runs (100 atoms): 373 to 809 s each on 16 vCPUs (AMD EPYC, Intel Xeon).", "r²SCAN+rVV10 elastic constants in VASP, 6 runs (100 to 103 atoms): 841 to 1,609 s each on 16 vCPUs (AMD EPYC).", "HSE06 levels in VASP, 4 runs (100 atoms): 139 to 174 s each on 16 vCPUs (AMD EPYC).", "r²SCAN optical spectrum in VASP, 4 runs (100 atoms): 394 to 576 s each on 16 vCPUs (AMD EPYC, Intel Xeon)."]}